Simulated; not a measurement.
{"formula": "Sr6Zn2Bi", "space_group": "Immm", "property": "orbital make-up of the electronic states", "method": {"name": "r²SCAN, with Löwdin's projections of the states", "program": "our DFT code", "known_error": "In our tests on 61 crystals, our DFT code and VASP agreed within 0.05 eV on a centre and 1 point on a share nine times in ten, but another choice of orbitals often changes a share by 10 to 60% of itself, and typically moves a centre by 0.1 eV, or by 0.3 for an early metal's d and 0.7 for a metal's p."}, "notes": ["Our DFT code projects the states on free atoms' orbitals, made orthogonal by Löwdin's method, and our own script averages over energy, so counts and shares are approximate.", "A shell's centre is the mean energy of the middle 80% of its filled states, over all its element's atoms, and its marks are the means around their 10% and 90% points. Its count includes its share of the bonds, so a formally empty shell has one too.", "In our tests against measurement (in arXiv:1505.05245 and arXiv:2007.11150), r²SCAN put the d states of Zn and Cd 1.6 to 3.2 eV too high.", "Energies are from the Fermi level, and states are counted down to −17 eV. A shell may have gaps between its marks, so its centre is a mean and needn't be a level. Weight in a distant band can pull a mark far out, and the centre too.", "Densities of states are of both spins, and are converged to about 5%, except beside narrow peaks and in dips. Those at the Fermi level are averaged over about 0.1 eV, so beside a steep edge they take in its tail.", "The rest of the states lies in shells that aren't named, such as most elements' outer s, or in no orbital, as between the atoms. Most metals' empty p shells aren't projected on, so their neighbours' counts and shares take in part of that weight.", "The empty d shell of Sr is projected on for the shares, and not for the counts.", "The d shell of Sr is wide enough to take in part of the neighbours' states, so its weight at the Fermi level can be too high.", "These states are calculated without spin–orbit coupling, which would split Bi 6p."], "caution": "The crystal's structure or ground state is in some doubt; see the notes after the results.", "values": {"filled_shells": {"Zn 3d": {"electrons_per_atom": 10.0, "centre_eV": -7.24, "lower_mark_eV": -7.5, "upper_mark_eV": -7.1}, "Bi 6s": {"electrons_per_atom": 1.9, "centre_eV": -10.79, "lower_mark_eV": -10.9, "upper_mark_eV": -9.5}, "Bi 6p": {"electrons_per_atom": 4.9, "centre_eV": -2.26, "lower_mark_eV": -3.0, "upper_mark_eV": -1.1}}, "states_at_the_fermi_level_per_eV_per_atom": 0.58, "mean_states_per_eV_per_atom_in_ranges_from_the_fermi_level": {"−1.5 to 0 eV": 0.6, "−0.3 to 0 eV": 0.7, "0 to 0.3 eV": 0.81, "0 to 1.5 eV": 0.91}, "shares_at_the_fermi_level_percent": {"Sr 4d": 67, "Bi 6p": 3, "the rest": 30}, "states_at_the_fermi_level_per_eV_per_atom_of_its_element": {"Sr 4d": 0.58, "Zn 3d": 0.004, "Bi 6s": 0.02, "Bi 6p": 0.15}}, "structure": {"cell": {"a": 10.713, "b": 11.37, "c": 11.421}, "sites": [["Sr", "8l", 0, 0.3034, 0.2448], ["Sr", "8m", 0.1915, 0, 0.1689], ["Sr", "8n", 0.2706, 0.3227, 0], ["Zn", "4g", 0, 0.1536, 0], ["Zn", "4i", 0, 0, 0.3927], ["Bi", "2b", 0, 0.5, 0.5], ["Bi", "2d", 0.5, 0, 0.5]], "relaxed_in": "r²SCAN", "starting_structure": "a calculated one from the Alexandria database"}, "ground_state": {"method": "r²SCAN", "program": "our DFT code", "energy_above_hull_meV_per_atom": 56, "magnetic_order": "ferrimagnetic", "kind_of_order_is_decided_in_this_method": false}, "notes_on_the_results": {"notes": ["Within 1.5 eV of the Fermi level the density of states, per eV and atom and averaged over about 0.1 eV, is highest (1.32) at the upper end of that range. Within 1.5 eV of the Fermi level it is lowest (0.35) at the lower end of that range.", "The remaining notes are on the crystal's structure and ground state.", "The magnetic order is undecided, since the lowest states are too close to rank with confidence. DFT often gives a metal weak moments that the real one lacks, so this one's may not be real."]}, "run_times": {"this_property": ["Our DFT code, r²SCAN single point with density of states, 4 runs (18 atoms, 5×5×5 k-mesh, 9×9×9 k-mesh for the density of states, spin-polarised): 4.6 to 7.8 min each on 16 vCPUs, summing to 25 min.", "Of these, the runs added for the analysis of the shells (methods run: r²SCAN) used 3.3 vCPU-hours.", "Of these, the runs added for the analysis of the Fermi level (methods run: r²SCAN) used 3.2 vCPU-hours.", "A calculation may also rest on runs that weren't added for it."]}}